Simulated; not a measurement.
{"material": "amorphous C₂₈N₂₇Si₂₆B₁₉ at 2.899 g/cm³", "family": "covalent amorphous films", "design": {"base": "Si", "second": "N", "second_percent": 27, "third": "C", "third_percent": 28, "fourth": "B", "fourth_percent": 19, "packing": 98}, "nominal_atomic_percent": {"B": 19.0, "C": 28.0, "N": 27.0, "Si": 26.0}, "method": "One cell of this glass, which learned potentials quenched from the melt and DFT then relaxed. One cell's values scatter about the glass's. Springs hindered gas molecules from forming while it was hot, and where there is Si they also hinder any O from bonding to C or H. The density is an input. So fast a quench leaves far more dangling bonds than a real film has, and the composition may really crystallise or unmix. VASP then calculated the cells in r²SCAN+rVV10 at one k-point, without spin. A cell counts as relaxed if no force is over 0.15 eV/Å. A learned potential proposes how the ions follow a strain or a field, and directions in which it slides are pinned. That can leave one cell's modulus a fifth too high. The moduli are Voigt's averages, an upper bound. Neighbours are counted within 0.4 Å of the sum of their covalent radii but not across four-membered rings, and their means are over the atoms other than hydrogen. The mean bond length averages each kind of bond's median, and leaves out bonds to hydrogen. The formation energy is from the elements' crystals and molecules, whose runs had their own cutoff and k-meshes, with no correction. The electrons' responses are plain r²SCAN's. The spectrum is of independent electrons on a finer mesh, with the empty bands raised by HSE06's shift. The index is at 633 nm, from ε∞ in a finite field, with that spectrum's dispersion. A defect's absorption can pull a cell's index below √ε∞.", "check_against_measurements": {"summary": "Against measurements on deposited films, at their measured densities, this method's mean error, and its root-mean-square error in a change, were: Young's modulus 15% high and 31% (9 cases, and 4 with no value); index 31% high and 76% (10 cases, and 7 with no value); dielectric constant κ 4% low and 23% (13 cases, and 1 with no value). Over amorphous materials of all sorts, they were 1% high and 2% for 50 bond lengths, and 1% high and 13% for 53 coordination numbers. The index did no better than predicting no change. No formation energy or thermal conductivity was compared.", "properties": {"Young's modulus": {"bar": "missed, with an error in a change of 31%, against a bar of 22% and 143% for predicting no change", "least_change_taken_as_resolved": "37%"}, "dielectric constant κ": {"bar": "missed, with an error in a change of 23%, against a bar of 15% and 40% for predicting no change", "least_change_taken_as_resolved": "27%"}, "mean bond length": {"bar": "missed, with an error in a change of 2.7% among films, against a bar of 2% and 22% for predicting no change", "least_change_taken_as_resolved": "4%"}, "mean coordination number": {"bar": "missed, with an error in a change of 13% (15% among films), against a bar of 10% and 69% for predicting no change", "least_change_taken_as_resolved": "17%"}}, "failed": {"refractive index": "an error in a change of 76%, against a bar of 3.5% and 18% for predicting no change"}}, "atoms_in_the_cell": {"B": 19, "C": 28, "N": 27, "Si": 26}, "density_g_per_cm3": 2.899, "youngs_modulus_gpa": 291.731, "mean_coordination": 3.56, "mean_bond_length_angstrom": 1.695, "formation_energy_ev_per_atom": -0.303, "pressure_gpa": 5.147, "refractive_index": 2.563, "bulk_modulus_gpa": 199.09, "shear_modulus_gpa": 116.155, "electronic_dielectric_constant": 6.351, "hse06_gap_between_levels_at_gamma_ev": 1.495, "failures": ["It gave no ions' response. The learned potential, which proposes the ions' moves, kept sliding into other minima."], "structure_from_the_learned_potential": {"cubic_cell_side_angstrom": 9.814, "positions_angstrom": {"B": [[6.375, 7.66, 7.753], [2.9, 8.944, 3.642], [8.003, 4.638, 2.824], [5.369, 8.151, 4.457], [3.314, 3.95, 0.533], [3.312, 7.014, 0.261], [1.739, 2.224, 1.534], [6.231, 5.244, 8.542], [1.852, 1.448, 3.891], [2.644, 7.078, 4.445], [3.803, 5.272, 7.952], [3.86, 2.401, 7.253], [1.226, 2.562, 7.501], [2.851, 7.462, 2.771], [1.411, 7.546, 1.406], [8.683, 6.565, 7.237], [2.927, 1.645, 9.193], [2.505, 9.457, 0.888], [9.764, 0.172, 6.735]], "C": [[2.656, 2.86, 8.134], [3.243, 5.619, 6.488], [5.168, 4.412, 7.884], [0.047, 5.143, 0.95], [4.055, 0.05, 0.817], [5.202, 6.793, 5.063], [0.055, 3.536, 7.979], [5.191, 3.101, 7.621], [0.45, 6.454, 7.782], [7.982, 5.964, 3.54], [2.765, 4.322, 8.879], [2.086, 7.959, 0.086], [0.623, 6.233, 1.823], [3.841, 6.301, 5.214], [6.802, 3.638, 3.338], [3.446, 6.374, 1.798], [8.879, 4.33, 1.507], [5.782, 6.739, 8.838], [1.833, 1.142, 0.341], [2.118, 8.697, 2.25], [4.299, 0.905, 9.564], [1.963, 0.001, 4.561], [4.79, 3.926, 4.874], [3.667, 4.793, 5.263], [0.027, 9.421, 8.286], [6.01, 4.359, 4.412], [8.956, 2.493, 8.758], [4.254, 6.851, 8.833]], "N": [[6.048, 1.444, 5.109], [8.408, 1.096, 3.79], [6.715, 8.674, 4.863], [9.097, 0.332, 1.107], [6.698, 2.323, 0.77], [4.42, 8.948, 3.669], [2.664, 2.491, 4.338], [1.052, 1.686, 2.72], [6.676, 9.416, 2.27], [7.973, 0.446, 6.785], [4.678, 4.072, 1.201], [6.258, 2.181, 7.851], [8.185, 2.938, 5.858], [7.797, 7.648, 7.541], [5.545, 8.786, 7.201], [4.747, 1.711, 2.86], [2.56, 8.856, 7.309], [8.138, 5.601, 6.338], [1.375, 7.236, 5.12], [7.028, 9.691, 9.309], [2.275, 3.547, 1.478], [8.098, 7.492, 1.064], [0.826, 4.547, 5.502], [9.235, 8.654, 3.436], [7.314, 4.917, 9.391], [3.826, 1.342, 6.301], [0.97, 1.349, 6.742]], "Si": [[6.366, 0.058, 6.042], [1.424, 5.981, 6.296], [0.124, 0.961, 9.529], [4.409, 2.104, 4.671], [2.141, 4.084, 4.484], [1.236, 8.106, 8.34], [8.135, 9.173, 8.118], [7.695, 9.17, 0.957], [7.412, 2.298, 4.471], [6.864, 5.888, 4.997], [0.851, 4.914, 8.954], [8.977, 7.054, 2.585], [9.186, 4.203, 6.319], [0.508, 8.763, 4.986], [5.075, 5.63, 1.781], [7.86, 2.107, 7.296], [2.05, 5.092, 2.383], [7.943, 3.412, 0.214], [2.39, 0.456, 6.267], [9.609, 0.59, 2.673], [4.048, 8.393, 7.889], [6.921, 6.373, 0.496], [7.613, 9.402, 3.686], [5.043, 0.093, 2.391], [6.054, 1.321, 9.331], [5.667, 2.882, 2.031]]}}, "structure_relaxed_by_dft": {"cubic_cell_side_angstrom": 9.814, "positions_angstrom": {"B": [[6.373, 7.637, 7.733], [2.282, 8.836, 3.625], [7.97, 4.64, 2.82], [5.475, 8.027, 4.321], [3.302, 3.959, 0.541], [3.363, 7.018, 0.288], [1.728, 2.261, 1.542], [6.256, 5.216, 8.536], [1.807, 1.508, 3.911], [2.686, 7.235, 4.537], [3.811, 5.239, 7.979], [3.846, 2.397, 7.265], [1.205, 2.563, 7.507], [3.342, 7.734, 2.869], [1.438, 7.539, 1.369], [8.684, 6.555, 7.259], [2.912, 1.668, 9.162], [2.491, 9.535, 0.938], [9.721, 0.201, 6.771]], "C": [[2.629, 2.862, 8.102], [3.22, 5.542, 6.527], [5.176, 4.398, 7.902], [0.05, 5.15, 0.96], [4.031, 0.07, 0.771], [5.239, 6.723, 5.103], [0.047, 3.534, 7.984], [5.174, 3.083, 7.614], [0.429, 6.453, 7.792], [7.953, 5.969, 3.552], [2.765, 4.321, 8.879], [2.111, 7.888, 0.056], [0.645, 6.263, 1.826], [3.866, 6.354, 5.217], [6.775, 3.629, 3.323], [3.505, 6.42, 1.909], [8.879, 4.34, 1.526], [5.796, 6.717, 8.81], [1.843, 1.186, 0.347], [2.057, 8.685, 2.211], [4.278, 0.941, 9.531], [1.87, 0.076, 4.59], [4.773, 3.949, 4.912], [3.684, 4.83, 5.315], [0.032, 9.413, 8.303], [5.963, 4.373, 4.367], [8.959, 2.473, 8.763], [4.271, 6.811, 8.844]], "N": [[6.04, 1.457, 5.121], [8.429, 1.107, 3.817], [6.681, 8.703, 4.824], [9.137, 0.307, 1.108], [6.694, 2.308, 0.775], [4.606, 8.496, 3.298], [2.649, 2.529, 4.368], [1.037, 1.734, 2.728], [6.723, 9.509, 2.231], [7.975, 0.429, 6.78], [4.666, 4.052, 1.183], [6.251, 2.163, 7.841], [8.189, 2.93, 5.866], [7.792, 7.631, 7.535], [5.528, 8.746, 7.168], [4.71, 1.625, 2.893], [2.549, 8.846, 7.31], [8.142, 5.574, 6.358], [1.376, 7.262, 5.129], [7.028, 9.683, 9.3], [2.267, 3.591, 1.492], [8.088, 7.489, 1.075], [0.826, 4.562, 5.499], [9.218, 8.654, 3.445], [7.35, 4.908, 9.39], [3.805, 1.322, 6.294], [0.932, 1.346, 6.754]], "Si": [[6.355, 0.055, 6.045], [1.4, 5.994, 6.312], [0.133, 0.972, 9.53], [4.395, 2.086, 4.708], [2.126, 4.126, 4.457], [1.238, 8.092, 8.335], [8.138, 9.156, 8.124], [7.724, 9.174, 0.939], [7.41, 2.312, 4.474], [6.927, 5.817, 5.043], [0.841, 4.914, 8.973], [8.984, 7.037, 2.596], [9.198, 4.182, 6.334], [0.412, 8.773, 5.019], [5.104, 5.606, 1.739], [7.856, 2.097, 7.313], [2.07, 5.156, 2.403], [7.96, 3.393, 0.23], [2.357, 0.448, 6.293], [9.619, 0.601, 2.68], [4.037, 8.354, 7.879], [6.937, 6.362, 0.47], [7.608, 9.432, 3.665], [5.052, 0.026, 2.315], [6.047, 1.317, 9.323], [5.637, 2.836, 2.033]]}}, "run_times": ["melt and quenches on learned NEPs in LAMMPS, and an anneal on PET-MAD-S 1.6, 6 runs (100 atoms): 6,763 to 7,743 s each on 4 vCPUs (AMD EPYC).", "r²SCAN+rVV10 relaxation in VASP, 6 runs (100 atoms): 355 to 1,908 s each on 16 vCPUs (AMD EPYC, Intel Xeon).", "r²SCAN response to a field in VASP, 3 runs (100 atoms): 515 to 1,527 s each on 16 vCPUs (AMD EPYC, Intel Xeon).", "r²SCAN+rVV10 force constants in VASP, 2 runs (100 atoms): 612 to 2,562 s each on 16 vCPUs (AMD EPYC).", "r²SCAN+rVV10 elastic constants in VASP, 5 runs (100 atoms): 441 to 1,913 s each on 16 vCPUs (AMD EPYC, Intel Xeon).", "HSE06 levels in VASP, 4 runs (100 atoms): 92 to 521 s each on 16 vCPUs (AMD EPYC).", "r²SCAN optical spectrum in VASP, 4 runs (100 atoms): 211 to 858 s each on 16 vCPUs (AMD EPYC, Intel Xeon).", "r²SCAN+rVV10 force constants in VASP, with no result: 537 s on 16 vCPUs (AMD EPYC).", "r²SCAN response to a field in VASP, with no result: 67 s on 16 vCPUs (AMD EPYC)."]}